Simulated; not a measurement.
{"formula": "MgTaCo2", "space_group": "P4/mmm", "property": "orbital make-up of the electronic states", "method": {"name": "r²SCAN, with Löwdin's projections of the states", "program": "our DFT code", "known_error": "In our tests on 61 crystals, our DFT code and VASP agreed within 0.05 eV on a centre and 1 point on a share nine times in ten, but another choice of orbitals often changes a share by 10 to 60% of itself, and typically moves a centre by 0.1 eV, or by 0.3 for an early metal's d and 0.7 for a metal's p."}, "notes": ["Our DFT code projects the states on free atoms' orbitals, made orthogonal by Löwdin's method, and our own script averages over energy, so counts and shares are approximate.", "A shell's centre is the mean energy of the middle 80% of its filled states, over all its element's atoms, and its marks are the means around their 10% and 90% points. Its count includes its share of the bonds, so a formally empty shell has one too.", "Energies are from the Fermi level, and states are counted down to −12 eV, or −17 for Ta 5d. A shell may have gaps between its marks, so its centre is a mean and needn't be a level. Weight in a distant band can pull a mark far out, and the centre too.", "Densities of states are of both spins, and are converged to about 5%, except beside narrow peaks and in dips. Those at the Fermi level are averaged over about 0.1 eV, so beside a steep edge they take in its tail.", "These states are calculated without spin–orbit coupling, which would split Ta 5d.", "The remaining notes are on the crystal's structure and ground state.", "r²SCAN puts the magnetic metals Cr, Fe and Co too low in energy beside many of their compounds, so one that has been made can seem unstable, most of all where that element is among its competing phases.", "r²SCAN can give a metal moments that are too large, or that the real one lacks, and can choose the wrong order."], "caution": "Some of these results are doubtful; see the notes after them.", "structure": {"cell": {"a": 3.046, "c": 6.278}, "sites": [["Mg", "1a", 0, 0, 0], ["Ta", "1b", 0, 0, 0.5], ["Co", "2h", 0.5, 0.5, 0.2788]], "relaxed_in": "r²SCAN", "starting_structure": "a calculated one from the Alexandria database"}, "values": {"filled_shells": {"Ta 5d": {"electrons_per_atom": 4.2, "centre_eV": -2.98, "lower_mark_eV": -4.8, "upper_mark_eV": -0.9}, "Co 3d": {"electrons_per_atom": 7.9, "centre_eV": -2.19, "lower_mark_eV": -3.8, "upper_mark_eV": -0.9}}, "states_at_the_fermi_level_per_eV_per_atom": 0.42, "mean_states_per_eV_per_atom_in_ranges_from_the_fermi_level": {"−1.5 to 0 eV": 1.03, "−0.3 to 0 eV": 0.51, "0 to 0.3 eV": 0.33, "0 to 1.5 eV": 0.58}, "shares_at_the_fermi_level_percent": {"Co 3d": 42, "Ta 5d": 17, "the rest": 41}, "states_at_the_fermi_level_per_eV_per_atom_of_its_element": {"Ta 5d": 0.29, "Co 3d": 0.35}}, "ground_state": {"method": "r²SCAN", "program": "our DFT code", "energy_above_hull_meV_per_atom": 7, "magnetic_order": "antiferromagnetic"}, "notes_on_the_results": {"notes": ["Within 1.5 eV of the Fermi level the density of states, per eV and atom and averaged over about 0.1 eV, is highest (1.87) at −1.15 eV. Within 1.5 eV of the Fermi level it is lowest (0.19) at +0.45 eV.", "The rest of the states lies in shells that aren't named, such as most elements' outer s, or in no orbital, as between the atoms. At the Fermi level it is so large that the named shells are a poor description. Most metals' empty p shells aren't projected on, so their neighbours' counts and shares take in part of that weight."]}, "run_times": {"this_property": ["Our DFT code, r²SCAN single point with density of states (8 atoms, 432 k-points, 2,904-point k-mesh for the density of states, spin-polarised): 23 s on 16 vCPUs (AMD EPYC)."]}}